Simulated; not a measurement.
{"formula": "Y2MgS4", "space_group": "Fd-3m", "property": "phonon spectrum", "method": {"name": "harmonic phonons by finite displacements in r²SCAN", "program": "The DFT code for the forces and phonopy 4.13 for the interpolation, with our own scripts for the force constants and sums", "known_error": "In our tests of r²SCAN on insulators without moments, the highest optical frequency at Γ, without any longitudinal shift, was typically 1.3% from the measured one (91 crystals) and the entropy at 298 K 1.2% (62), with nine in ten within about 6 and 4%, but one soft polar mode was 30% too low."}, "notes": ["The force constants are from frozen waves at 3 distinct wavevectors, on a superlattice that is at least 15 Å across.", "The LO–TO splitting is from Born charges and ε∞ found by perturbation theory with r²SCAN.", "The optical frequencies at Γ are without the shift of the longitudinal modes.", "The sums over the modes are given whether or not the crystal survives to each temperature, and leave out anharmonicity and thermal expansion.", "An instability between the calculated wavevectors could be missed, as could a weak one to a uniform strain.", "The Debye temperature is that of a Debye spectrum with the same mean frequency, and can lie far from the usual one, which rests on the sound waves.", "The dispersion's lines are in the reciprocal axes of the conventional cell, and run from Γ up to the wave that doubles the primitive cell. A point with * is interpolated, which is least sure for the lowest branches, and can make a real mode imaginary. At ζ = 0 the longitudinal modes have their shift for that direction.", "The remaining notes are on the crystal's structure and ground state.", "The gap in r²SCAN is typically 20 to 30% too narrow, by our tests."], "values": {"has_imaginary_modes": false, "highest_frequency_cm-1": 370, "optical_frequencies_at_gamma_cm-1": [63, 63, 63, 118, 118, 122, 122, 122, 185, 185, 185, 201, 201, 201, 201, 201, 201, 204, 204, 214, 214, 214, 229, 243, 243, 254, 254, 254, 262, 262, 262, 295, 295, 295, 309, 309, 309, 316, 333], "highest_longitudinal_frequency_at_gamma_cm-1": 370, "frequencies_at_zone_boundary_cm-1": {"L": [52, 52, 57, 79, 79, 102, 102, 123, 126, 126, 143, 152, 195, 203, 203, 203, 203, 204, 204, 205, 205, 207, 209, 222, 222, 228, 228, 238, 254, 254, 258, 258, 263, 268, 295, 295, 303, 303, 313, 322, 344, 362], "X": [61, 61, 79, 79, 97, 97, 115, 115, 120, 120, 165, 165, 179, 179, 199, 199, 202, 202, 206, 206, 215, 215, 221, 221, 227, 227, 230, 230, 232, 232, 273, 273, 276, 276, 296, 296, 298, 298, 317, 317, 346, 346]}, "dispersion_cm-1": {"(ζ, 0, 0)": {"ζ = 0": [0, 0, 0, 63, 63, 63, 118, 118, 122, 122, 122, 185, 185, 185, 201, 201, 201, 201, 201, 204, 204, 214, 214, 214, 229, 242, 243, 243, 254, 254, 260, 262, 262, 262, 295, 295, 309, 309, 309, 316, 333, 370], "ζ = 1/2*": [46, 46, 68, 68, 75, 77, 109, 112, 125, 125, 136, 179, 179, 185, 202, 202, 204, 204, 209, 209, 209, 221, 221, 221, 222, 225, 232, 232, 239, 240, 262, 263, 274, 274, 296, 296, 305, 305, 312, 324, 334, 362], "ζ = 1": [61, 61, 79, 79, 97, 97, 115, 115, 120, 120, 165, 165, 179, 179, 199, 199, 202, 202, 206, 206, 215, 215, 221, 221, 227, 227, 230, 230, 232, 232, 273, 273, 276, 276, 296, 296, 298, 298, 317, 317, 346, 346]}, "(ζ, ζ, 0)": {"ζ = 0": [0, 0, 0, 63, 63, 63, 118, 118, 122, 122, 122, 185, 185, 185, 201, 201, 201, 201, 201, 204, 204, 214, 214, 214, 229, 242, 243, 243, 254, 254, 260, 262, 262, 262, 295, 295, 309, 309, 309, 316, 333, 370], "ζ = 1/2*": [49, 66, 69, 72, 79, 101, 102, 112, 122, 129, 139, 160, 194, 198, 198, 201, 202, 205, 206, 207, 207, 210, 214, 219, 222, 228, 233, 235, 243, 249, 259, 264, 265, 274, 295, 297, 300, 303, 314, 328, 337, 358], "ζ = 1": [61, 61, 79, 79, 97, 97, 115, 115, 120, 120, 165, 165, 179, 179, 199, 199, 202, 202, 206, 206, 215, 215, 221, 221, 227, 227, 230, 230, 232, 232, 273, 273, 276, 276, 296, 296, 298, 298, 317, 317, 346, 346]}, "(ζ, ζ, ζ)": {"ζ = 0": [0, 0, 0, 63, 63, 63, 118, 118, 122, 122, 122, 185, 185, 185, 201, 201, 201, 201, 201, 204, 204, 214, 214, 214, 229, 242, 243, 243, 254, 254, 260, 262, 262, 262, 295, 295, 309, 309, 309, 316, 333, 370], "ζ = 1/4*": [34, 34, 60, 72, 72, 75, 110, 110, 124, 124, 134, 172, 190, 190, 202, 202, 203, 204, 204, 207, 207, 212, 214, 221, 221, 237, 238, 238, 245, 245, 259, 265, 265, 269, 295, 295, 306, 306, 313, 317, 338, 366], "ζ = 1/2": [52, 52, 57, 79, 79, 102, 102, 123, 126, 126, 143, 152, 195, 203, 203, 203, 203, 204, 204, 205, 205, 207, 209, 222, 222, 228, 228, 238, 254, 254, 258, 258, 263, 268, 295, 295, 303, 303, 313, 322, 344, 362]}}, "density_of_states": {"bin_width_cm-1": 20, "percent_of_modes": [0, 0, 3, 7, 4, 5, 6, 3, 1, 7, 20, 13, 4, 9, 6, 6, 4, 2, 1]}, "mean_frequency_cm-1": 206, "mean_frequency_by_element_cm-1": {"Y": 149, "Mg": 229, "S": 229}, "debye_temperature_of_the_mean_frequency_K": 396, "widest_gap_cm-1": 19, "branch_groups": [{"branches": 34, "range_cm-1": [0, 276], "kinetic_energy_percent": {"S": 54, "Y": 34, "Mg": 12}}, {"branches": 8, "range_cm-1": [295, 370], "kinetic_energy_percent": {"S": 71, "Mg": 24}}], "zero_point_energy_meV_per_atom": 38.4, "vibrational_free_energy_meV_per_atom": {"50 K": 38, "100 K": 35, "200 K": 20, "298 K": -5, "600 K": -123, "1000 K": -339}, "vibrational_entropy_J_per_K_mol_atoms": {"50 K": 2.3, "100 K": 8.3, "200 K": 20.1, "298 K": 28.8, "600 K": 45.3, "1000 K": 57.9}, "isochoric_heat_capacity_J_per_K_mol_atoms": {"50 K": 4.8, "100 K": 12.9, "200 K": 20.5, "298 K": 22.8, "600 K": 24.4, "1000 K": 24.7}, "isochoric_specific_heat_at_298_K_J_per_g_K": 0.482, "mean_on_site_force_constant_N_per_m": {"Y": 147, "Mg": 82, "S": 108}, "rms_displacement_along_one_axis_at_298_K_Å": {"Y": 0.095, "Mg": 0.103, "S": 0.096}, "rms_displacement_along_one_axis_at_0_K_Å": {"Y": 0.041, "Mg": 0.059, "S": 0.052}}, "structure": {"origin_choice": 2, "cell": {"a": 11.141}, "sites": [["Y", "16c", 0, 0, 0], ["Mg", "8b", 0.375, 0.375, 0.375], ["S", "32e", 0.2456, 0.2456, 0.2456]], "relaxed_in": "r²SCAN", "starting_structure": "a calculated one from the Materials Project"}, "ground_state": {"method": "r²SCAN", "program": "dft", "energy_above_hull_meV_per_atom": 11, "magnetic_order": "none"}, "notes_on_the_results": {"notes": ["The zone's boundary is listed only where a wave doubles the cell. The softest mode there has 63% of its kinetic energy on Y and 34% on S, and moves the atoms mostly across the wavevector."]}, "run_times": {"this_property": ["r²SCAN single point (14 atoms, 4×4×4 k-mesh): 10 s on 4 vCPUs (AMD EPYC).", "r²SCAN single point, 14 runs: from 9 s (14 atoms, 4×4×4 k-mesh) to 19 s (28 atoms, 32 k-points) on 16 vCPUs (AMD EPYC), summing to 3.4 min.", "r²SCAN DFPT permittivity and Born charges with their ground state (14 atoms, 4×4×4 k-mesh, further k-points of its own for the field's response): 12 s on 16 vCPUs (AMD EPYC).", "phonopy, phonon spectrum and thermal properties from given force constants (14 atoms): 3 s on 4 vCPUs (Intel Xeon).", "phonopy, phonon density of states from given force constants (14 atoms): 2 s on 4 vCPUs (Intel Xeon).", "phonopy, phonon dispersion from given force constants (14 atoms): 2 s on 4 vCPUs (Intel Xeon).", "Together these used 59 vCPU-minutes."]}}